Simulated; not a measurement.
{"formula": "Ba6In2O", "space_group": "P2_1/c", "property": "Bader charges", "method": {"name": "r²SCAN, with Bader's analysis of the density", "program": "our DFT code", "known_error": "In our tests on over 100 crystals, our DFT code's and VASP's mean charges of an element differed by 0.01 e in the median, and by about 0.3 e at most, in perchlorates, where our DFT code's match a calculation with all the electrons."}, "notes": ["A Bader charge is not an oxidation state: in a salt it's usually smaller, and in an alloy it also counts how the atoms share the space.", "Our own script averages the atoms' charges, and gives any maximum of the density on a bond between two like atoms of a non-metal or metalloid to those atoms.", "Electrons between the atoms, as in an electride, count as an atom's unless the density has a maximum there.", "The remaining notes are on the crystal's structure and ground state.", "r²SCAN can give a metal moments that are too large, or that the real one lacks, and can choose the wrong order."], "caution": "The crystal's structure or ground state is in some doubt; see the notes after the results.", "structure": {"cell": {"a": 8.001, "b": 7.983, "c": 13.874, "beta": 125.32}, "sites": [["Ba", "4e", 0.1576, 0.0043, 0.2369], ["Ba", "4e", 0.2573, 0.743, 0.0395], ["Ba", "4e", 0.2977, 0.2212, 0.0411], ["In", "4e", 0.2587, 0.0208, 0.7487], ["O", "2a", 0, 0, 0]], "relaxed_in": "r²SCAN", "starting_structure": "a calculated one from the Alexandria database"}, "values": {"mean_charges_e": {"Ba": 1.01, "In": -2.12, "O": -1.49}, "mean_basin_volumes_Å3": {"Ba": 34.9, "In": 63.6, "O": 16.7}, "electrons_outside_the_atoms_per_formula_unit": 0.37}, "ground_state": {"method": "r²SCAN", "program": "our DFT code", "energy_above_hull_meV_per_atom": 25, "magnetic_order": "ferromagnetic", "kind_of_order_is_decided_in_this_method": false}, "notes_on_the_results": {"notes": ["The density has maxima away from the nuclei, whose 0.37 electrons per formula unit belong to no atom.", "The basins leave out 2% of the cell, where the density is under 0.001 electrons per bohr³ or belongs to no atom.", "The remaining notes are on the crystal's structure and ground state.", "The magnetic order is undecided, since no order with opposed spins was tried."]}, "run_times": {"this_property": ["Our DFT code, r²SCAN single point with Bader charges (18 atoms, 126 k-points, spin-polarised): 1.9 min on 16 vCPUs (AMD EPYC)."]}}